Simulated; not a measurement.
{"formula": "Zr4CSb2N", "space_group": "P-3m1", "property": "orbital make-up of the electronic states", "method": {"name": "r²SCAN, with Löwdin's projections of the states", "program": "our DFT code", "known_error": "In our tests on 61 crystals, our DFT code and VASP agreed within 0.05 eV on a centre and 1 point on a share nine times in ten, but another choice of orbitals often changes a share by 10 to 60% of itself, and typically moves a centre by 0.1 eV, or by 0.3 for an early metal's d and 0.7 for a metal's p."}, "notes": ["Our DFT code projects the states on free atoms' orbitals, made orthogonal by Löwdin's method, and our own script averages over energy, so counts and shares are approximate.", "A shell's centre is the mean energy of the middle 80% of its filled states, over all its element's atoms, and its marks are the means around their 10% and 90% points. Its count includes its share of the bonds, so a formally empty shell has one too.", "What a shell has below the lowest energy that is counted, as in the 2s bands of N, O and F, is left out, so its count can be short.", "Energies are from the Fermi level, and states are counted down to −12 eV, or −17 for Sb 5s. A shell may have gaps between its marks, so its centre is a mean and needn't be a level. Weight in a distant band can pull a mark far out, and the centre too.", "Densities of states are of both spins, and are converged to about 5%, except beside narrow peaks and in dips. Those at the Fermi level are averaged over about 0.1 eV, so beside a steep edge they take in its tail.", "The rest of the states lies in shells that aren't named, such as most elements' outer s, or in no orbital, as between the atoms. Most metals' empty p shells aren't projected on, so their neighbours' counts and shares take in part of that weight.", "These states are calculated without spin–orbit coupling, which would split Sb 5p."], "values": {"filled_shells": {"Zr 4d": {"electrons_per_atom": 2.9, "centre_eV": -2.84, "lower_mark_eV": -7.1, "upper_mark_eV": -0.4}, "C 2p": {"electrons_per_atom": 3.3, "centre_eV": -3.25, "lower_mark_eV": -4.6, "upper_mark_eV": -2.5}, "Sb 5s": {"electrons_per_atom": 1.6, "centre_eV": -9.87, "lower_mark_eV": -11.4, "upper_mark_eV": -6.6}, "Sb 5p": {"electrons_per_atom": 3.6, "centre_eV": -3.23, "lower_mark_eV": -5.8, "upper_mark_eV": -0.7}, "N 2p": {"electrons_per_atom": 4.1, "centre_eV": -5.11, "lower_mark_eV": -6.0, "upper_mark_eV": -3.9}}, "states_at_the_fermi_level_per_eV_per_atom": 0.45, "mean_states_per_eV_per_atom_in_ranges_from_the_fermi_level": {"−1.5 to 0 eV": 0.42, "−0.3 to 0 eV": 0.5, "0 to 0.3 eV": 0.35, "0 to 1.5 eV": 0.42}, "shares_at_the_fermi_level_percent": {"Zr 4d": 67, "Sb 5p": 25, "C 2p": 3, "N 2p": 2, "Sb 5s": 1, "the rest": 3}, "states_at_the_fermi_level_per_eV_per_atom_of_its_element": {"Zr 4d": 0.6, "C 2p": 0.096, "Sb 5s": 0.013, "Sb 5p": 0.44, "N 2p": 0.069}}, "structure": {"cell": {"a": 3.478, "c": 13.565}, "sites": [["Zr", "2d", "1/3", "2/3", 0.0897], ["Zr", "2d", "1/3", "2/3", 0.4155], ["C", "1a", 0, 0, 0], ["Sb", "2d", "1/3", "2/3", 0.7458], ["N", "1b", 0, 0, 0.5]], "relaxed_in": "r²SCAN", "starting_structure": "a calculated one from the Open Quantum Materials Database"}, "ground_state": {"method": "r²SCAN", "program": "our DFT code", "energy_above_hull_meV_per_atom": 98, "magnetic_order": "none"}, "notes_on_the_results": {"notes": ["Within 1.5 eV of the Fermi level the density of states, per eV and atom and averaged over about 0.1 eV, is highest (0.67) at −0.40 eV. It stays above half of that from −1.08 to +0.18 eV. Within 1.5 eV of the Fermi level it is lowest (0.24) at −1.35 eV."]}, "run_times": {"this_property": ["Our DFT code, r²SCAN single point with density of states (8 atoms, 432 k-points, 2,420-point k-mesh for the density of states): 11 s on 16 vCPUs (AMD EPYC)."]}}